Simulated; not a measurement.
{"formula": "Gd2H2ICl3", "space_group": "P3m1", "property": "relaxed structure and formation energy", "method": {"name": "r²SCAN+rVV10", "program": "dft", "known_error": "On layered crystals in our tests, it missed measured formation enthalpies by 0.08 eV per atom and volumes by 1.9% on average. Its competing phases and elements may have used any of our builds. Put on one zero, their energies agreed within 0.13 meV per atom in nine of ten, but about one magnetic run in fifty ended in another state."}, "notes": ["A learned potential took the relaxation's first steps, and DFT finished it. No distortion of lower symmetry was looked for, except any that an order of spins or orbitals brings, so the crystal may be unstable against one.", "The values with spin–orbit coupling rest on a further run, with no atom moved and the spins started along c. All the others leave it out.", "The hull is built from a list of measured and predicted phases of these elements, in the same method. Most of those were relaxed by a learned potential and then loosely by DFT, which in a few left the potential's cell as it was.", "The formation energy leaves out zero-point energy, which matters with so much hydrogen.", "A label such as Gd1 counts that element's sites, in the structure's order.", "Our list of phases has no other structure of this formula, so none was compared.", "Its gap is called direct or indirect in the zone of the magnetic cell, which is twice as large as the crystal's primitive cell and folds its bands.", "The gap of a halide in r²SCAN+rVV10 is typically 25 to 35% too narrow, by our tests.", "With spin–orbit coupling a gap in r²SCAN+rVV10 is usually too narrow, so it needn't be nearer the real one than the gap without.", "r²SCAN+rVV10 can choose the wrong magnetic order, or give one to a crystal that really has none."], "values": {"formation_energy_eV_per_atom": -1.9, "energy_above_hull_meV_per_atom": 10, "cohesive_energy_eV_per_atom": 4.23, "band_gap_eV": 2.51, "gap_is_direct": false, "least_direct_gap_eV": 2.58, "density_g_per_cm3": 5.25, "volume_Å3_per_atom": 21.72, "magnetic_order": "antiferromagnetic", "kind_of_order_is_decided_in_this_method": true, "net_moment_μB_per_formula_unit": 0.0, "formation_energy_with_spin_orbit_eV_per_atom": -1.896, "band_gap_with_spin_orbit_eV": 2.05, "dimensions_of_bonding": 2, "is_polar": true, "nearest_neighbours_Å": {"Gd–H": 2.22, "Gd–Cl": 2.81, "H–Cl": 2.82, "H–I": 3.08}, "neighbours": {"Gd1": "3 H at 2.22 Å, 3 Cl at 2.81 Å and 3 I at 3.12 Å", "Gd2": "3 H at 2.22 Å and 6 Cl at 2.82 Å", "H1 and H2": "3 Gd at 2.22 Å", "I": "3 H at 3.08 Å and 3 Gd at 3.12 Å", "Cl1 and Cl2": "3 Gd at 2.81 to 2.82 Å", "Cl3": "3 H at 2.82 Å and 3 Gd at 2.82 Å"}, "shortest_distances_of_other_pairs_Å": {"Gd–Gd": 3.85}, "lowest_mixture_of_other_formulas": [{"formula": "GdHCl2", "space_group": "P6_3/mmc", "share_of_atoms": 0.75, "formation_energy_eV_per_atom": -2.084, "structure_is_from": "OQMD"}, {"formula": "GdHI2", "space_group": "P6_3/mmc", "share_of_atoms": 0.25, "formation_energy_eV_per_atom": -1.388, "structure_is_from": "OQMD"}], "energy_above_that_mixture_meV_per_atom": 10}, "structure": {"cell": {"a": 3.849, "c": 13.543}, "sites": [["Gd", "1a", 0, 0, 0], ["Gd", "1a", 0, 0, 0.4702], ["H", "1b", "1/3", "2/3", 0.4705], ["H", "1c", "2/3", "1/3", 0.9957], ["I", "1b", "1/3", "2/3", 0.8384], ["Cl", "1b", "1/3", "2/3", 0.1267], ["Cl", "1c", "2/3", "1/3", 0.3422], ["Cl", "1c", "2/3", "1/3", 0.5987]], "relaxed_in": "r²SCAN+rVV10", "before_relaxation": {"source": "a calculated one from the Open Quantum Materials Database", "space_group": "P3m1", "cell": {"a": 3.852, "c": 14.425}, "sites": [["Gd", "1a", 0, 0, 0], ["Gd", "1a", 0, 0, 0.4887], ["H", "1b", "1/3", "2/3", 0.4894], ["H", "1c", "2/3", "1/3", 0.9953], ["I", "1b", "1/3", "2/3", 0.8483], ["Cl", "1b", "1/3", "2/3", 0.1191], ["Cl", "1c", "2/3", "1/3", 0.3679], ["Cl", "1c", "2/3", "1/3", 0.6097]]}}, "notes_on_the_results": {"notes": ["Through its 3 H, 3 I and 3 Cl, Gd1 shares faces with 6 Gd. Through its 3 H and 6 Cl, Gd2 shares faces with 6 Gd.", "The strongest bonds, judged by their lengths, form layers, and the shortest contact between those is Cl–Cl at 3.67 Å.", "The formation energy is relative to ferromagnetic hcp Gd, H₂ molecules, solid I₂ and Cl₂ molecules."]}, "run_times": {"relaxation_and_ground_state": ["The learned potential PET-OMat, first guess at the structure, which DFT may not use (8 atoms): 13 s on 4 vCPUs (AMD EPYC).", "r²SCAN+rVV10 single point, 6 runs (spin-polarised): from 13 s (8 atoms, 72 k-points, light settings) to 29 s (8 atoms, 96 k-points, light settings) on 4 vCPUs (Intel Xeon), summing to 1.9 min.", "r²SCAN+rVV10 single point, 6 runs (spin-polarised, light settings): from 10 s (16 atoms, 36 k-points) to 58 s (32 atoms, 24 k-points) on 16 vCPUs (Intel Xeon), summing to 2.3 min.", "r²SCAN+rVV10 relaxation, 7 runs (spin-polarised): from 10 s (8 atoms, 72 k-points, 2 steps) to 2.1 min (32 atoms, 72 k-points, 2 steps) on 16 vCPUs (Intel Xeon), summing to 4.5 min.", "r²SCAN+rVV10 single point with band energies, 3 runs (16 atoms, spin-polarised): from 13 s (16 k-points, bands at 12 k-points) to 45 s (144 k-points, bands at 63 k-points) on 16 vCPUs (Intel Xeon), summing to 83 s.", "r²SCAN+rVV10+SOC single point with band energies, 2 runs (16 atoms, 16 k-points): 22 s (with a search for the band edges over many further k-points) and 33 s (bands at 12 k-points) on 16 vCPUs (Intel Xeon).", "Together these used 2.6 vCPU-hours."]}}